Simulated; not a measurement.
{"series": "A molecule breaks one of a surface atom's bonds (the etchant: HF; the proton's relay: a group of the surface; the surface: β-Si₃N₄(0001) with 6.0 OH and 6.0 NH per nm²; the site: 1; the atom's end groups: F; the atom's bonds to the solid: 3; the kind of bond: one to the solid)", "what_changes": "the bond", "about": "These values are gathered from the members' own records, and the series may have further members that aren't given here. A pair of members is compared in the methods that have both. The methods disagree on it if two put it in opposite orders, each by more than any stated margin, and it's otherwise too close to tell if one is within that margin. Signs are counted likewise. A percentage is null where the mean size is within the margin. Agreement between methods doesn't show that they're right.", "quantities": [{"quantity": "the barrier from the lowest earlier minimum on the surface to the saddle, in eV"}, {"quantity": "the largest rise on the whole way from the reactants to the products, any desorption included, in eV"}, {"quantity": "the saddle's energy from the gas, in eV"}, {"quantity": "the adsorption energy, in eV", "methods_and_checks": ["Plane-wave PAW DFT on slabs in VASP 6.6.1, with no zero-point terms. A learned potential proposed the structures, r²SCAN+rVV10 converged them, and any other method is a single point on those. Where 17 saddles from the same search were set against experiments, mostly for small molecules on silicon and metals, r²SCAN+rVV10's energy from the gas was off by 0.38 eV on average (70% of their mean size), and too low in 16. Against seven measured activation energies of eliminations from silanes, halodisilanes and germanes in the gas, r²SCAN+rVV10 with zero-point terms was off by 0.18 eV on average (8%), and missed our mark on the changes between like reactions (0.28 eV off, or about 100% of their mean size). On those molecules ωB97M-V (7%) and CCSD(T) (5%) met our marks. The highest step of one atom's removal didn't predict the measured activation energies of eight whole etches of Si and SiO₂, and missed our mark. Three of those, all by halogens or their atoms, had a stage for which no path to a stable product was found, and the other five were off by 0.8 eV on average (about 80%). These checks, and any counts of repeated searches, are from calculations in our DFT code, another code. The quickest 26 of 28 steps that were searched afresh in both codes had the same sort of outcome, though in one a search found only a part of the path. Their r²SCAN+rVV10 barriers and other energies differed by a mean 0.018 eV (under 2%), and by at most 0.05 eV but for two reaction energies (0.13 and 0.28 eV), whose searches probably found different products. The other 2 weren't compared. RPBE has no dispersion term, so can put a state that dispersion binds, as it does a large adsorbed molecule, far too high. The methods' agreement is therefore also counted without it. A value “on a cluster” is a hybrid's on the slab, corrected to the named method on a cluster that is cut from it, and so isn't independent of that hybrid's."], "agreement": {"margin": 0.03, "all methods but CCSD(T) on a cluster and RPBE and ωB97M-V on a cluster": {"on_each_pair's_order": {"agree": 0, "disagree": 0, "too_close_to_tell": 1}}, "all methods": {"on_each_pair's_order": {"agree": 0, "disagree": 0, "too_close_to_tell": 1}}, "HSE06-D3(BJ) against r²SCAN+rVV10": {"on_each_pair's_order": {"agree": 0, "disagree": 0, "too_close_to_tell": 1}, "mean_difference": 0.07, "mean_absolute_difference_as_percent_of_the_mean_size": 11.1}, "rev-vdW-DF2 against r²SCAN+rVV10": {"on_each_pair's_order": {"agree": 0, "disagree": 0, "too_close_to_tell": 1}, "mean_difference": 0.05, "mean_absolute_difference_as_percent_of_the_mean_size": 7.9}, "CCSD(T) on a cluster against r²SCAN+rVV10": {"on_each_pair's_order": {"agree": 0, "disagree": 0, "too_close_to_tell": 1}, "mean_difference": 0.095, "mean_absolute_difference_as_percent_of_the_mean_size": 15.1}, "RPBE against r²SCAN+rVV10": {"on_each_pair's_order": {"agree": 0, "disagree": 0, "too_close_to_tell": 1}, "mean_difference": 0.33, "mean_absolute_difference_as_percent_of_the_mean_size": 52.4}, "ωB97M-V on a cluster against r²SCAN+rVV10": {"on_each_pair's_order": {"agree": 0, "disagree": 0, "too_close_to_tell": 1}, "mean_difference": 0.08, "mean_absolute_difference_as_percent_of_the_mean_size": 12.7}}}, {"quantity": "the reaction energy, in eV", "methods_and_checks": ["Plane-wave PAW DFT on slabs in VASP 6.6.1, with no zero-point terms. A learned potential proposed the structures, r²SCAN+rVV10 converged them, and any other method is a single point on those. Where 17 saddles from the same search were set against experiments, mostly for small molecules on silicon and metals, r²SCAN+rVV10's energy from the gas was off by 0.38 eV on average (70% of their mean size), and too low in 16. Against seven measured activation energies of eliminations from silanes, halodisilanes and germanes in the gas, r²SCAN+rVV10 with zero-point terms was off by 0.18 eV on average (8%), and missed our mark on the changes between like reactions (0.28 eV off, or about 100% of their mean size). On those molecules ωB97M-V (7%) and CCSD(T) (5%) met our marks. The highest step of one atom's removal didn't predict the measured activation energies of eight whole etches of Si and SiO₂, and missed our mark. Three of those, all by halogens or their atoms, had a stage for which no path to a stable product was found, and the other five were off by 0.8 eV on average (about 80%). These checks, and any counts of repeated searches, are from calculations in our DFT code, another code. The quickest 26 of 28 steps that were searched afresh in both codes had the same sort of outcome, though in one a search found only a part of the path. Their r²SCAN+rVV10 barriers and other energies differed by a mean 0.018 eV (under 2%), and by at most 0.05 eV but for two reaction energies (0.13 and 0.28 eV), whose searches probably found different products. The other 2 weren't compared. RPBE has no dispersion term, so can put a state that dispersion binds, as it does a large adsorbed molecule, far too high. The methods' agreement is therefore also counted without it. A value “on a cluster” is a hybrid's on the slab, corrected to the named method on a cluster that is cut from it, and so isn't independent of that hybrid's."], "agreement": {"margin": 0.03, "all methods but RPBE and CCSD(T) on a cluster and ωB97M-V on a cluster": {"on_each_pair's_order": {"agree": 1, "disagree": 0}}, "all methods": {"on_each_pair's_order": {"agree": 1, "disagree": 0}}, "HSE06-D3(BJ) against r²SCAN+rVV10": {"on_each_pair's_order": {"agree": 1, "disagree": 0}, "mean_difference": 0.165, "mean_absolute_difference_as_percent_of_the_mean_size": 70.2}, "rev-vdW-DF2 against r²SCAN+rVV10": {"on_each_pair's_order": {"agree": 1, "disagree": 0}, "mean_difference": 0.125, "mean_absolute_difference_as_percent_of_the_mean_size": 53.2}, "RPBE against r²SCAN+rVV10": {"on_each_pair's_order": {"agree": 1, "disagree": 0}, "mean_difference": 0.51, "mean_absolute_difference_as_percent_of_the_mean_size": 217.0}}}]}